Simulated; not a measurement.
{"material": "P-1 HfZrO₄(001) on Fm-3m HfN(100)", "what": "A dielectric film's permittivity, and the inverse capacitance of its ideal interface, calculated in r²SCAN+rVV10", "check_against_measurements": "The interface capacitance from this method failed its check against measurements, so it is only an ideal, abrupt interface's and shouldn't be taken for a real device's. On six measured capacitors it did worse than guessing, being about 60 m²/F too low for two of amorphous Al₂O₃, for which sapphire stood in, and from 7 too low to 9 too high for the others. The permittivities were far better than guessing, but also missed the bars that were set beforehand: the static one through a few crystals with soft modes, and the electronic one narrowly.", "cell": {"method": "Both lattices are from r²SCAN+rVV10 in VASP, and the electrode is strained to fit the film. This is the pair's smallest fit, whose faces needn't be those that would grow. The learned potential PET-MAD, with D3's dispersion, relaxed 32 placings and chose the endings and how the two lie. r²SCAN+rVV10 in our DFT code then relaxed the stack to 0.01 eV/Å, within any symmetry that it nearly had, and with the electrode's last 3 Å held where that potential left it. The DFT runs have no spin. It wasn't searched for unstable modes, and nothing tests whether the two would react.", "film": {"bulk_lattice_lengths_A": [5.118, 5.194, 5.295], "atoms": 120, "thickness_between_outer_atoms_A": 25.5, "plane_at_the_interface_before_relaxing": "2 O"}, "electrode": {"bulk_lattice_lengths_A": [4.514, 4.514, 4.514], "atoms": 50, "thickness_between_outer_atoms_A": 9.2, "plane_at_the_interface_before_relaxing": "5 Hf and 5 N", "strain_in_the_plane": "+2.9% and +1.4%"}, "shortest_distance_across": "2.07 Å, from the electrode's Hf to the film's O"}, "warnings": ["The film is one ordered cell that stands in for an alloy, and its face is named on that cell's axes."], "with_frozen_ions": {"method": "r²SCAN+rVV10, with electrons and then holes drawn in by a charged sheet over the film. The ions are frozen.", "program": "our DFT code", "no_value": "The gate changed the filling of the film's own levels by more than our limit, which is 2% of the added carriers, with both electrons and holes. That says nothing of a real stack's leakage, since this functional's gaps are too narrow and the levels may belong to the film's cut faces."}, "bulk_crystal": {"method": "The dielectric response of the film's bulk crystal in r²SCAN+rVV10, along the film's normal, at 0 K and in a fixed cell", "program": "our DFT code", "known_error": "Against measurements, the electronic value was 5% too high on average (41 crystals). The static one was a median of 5% off (43), but up to 60% too high where a mode is soft, and over three times too high in rutile.", "pressure_at_this_lattice_GPa": -0.1, "static_permittivity": 15.5, "electronic_permittivity": 4.53}, "structure": {"about": "As relaxed above. The first 120 atoms are the film's.", "cell_in_the_plane_A": [[-5.106, 5.194], [-5.131, -5.194]], "symbols": "O O Zr Hf O O O O Hf Zr O O O O Zr Hf O O O O Hf Zr O O O O Zr Hf O O O O Hf Zr O O O O Zr Hf O O O O Hf Zr O O O O Zr Hf O O O O Hf Zr O O O O Zr Hf O O O O Hf Zr O O O O Zr Hf O O O O Hf Zr O O O O Zr Hf O O O O Hf Zr O O O O Zr Hf O O O O Hf Zr O O O O Zr Hf O O O O Hf Zr O O Hf N Hf N Hf N Hf N Hf N Hf N Hf N Hf N Hf N Hf N Hf N Hf N Hf N Hf N Hf N Hf N Hf N Hf N Hf N Hf N Hf N Hf N Hf N Hf N Hf N", "positions_A": "-6.54 -1.52 42.53; -4.24 1.04 42.19; -7.78 -0.23 41.64; -5.41 -2.76 41.36; -3.88 3.65 40.87; -1.86 1.33 40.47; -6.62 -1.22 39.96; -4.64 1.68 39.44; -2.97 2.82 39.05; -0.72 0.23 38.68; -9.31 -0.94 38.29; -2.31 1.32 37.72; -6.97 -1.36 37.39; -5.11 -4.28 36.76; -8.52 -0.23 36.43; -6.30 -2.81 36.02; -4.59 3.49 35.69; -2.73 1.28 35.05; -7.38 -1.27 34.79; -5.54 -3.48 34.12; -3.81 2.81 33.81; -1.60 0.22 33.40; -4.99 4.30 33.09; -3.17 1.34 32.41; -7.80 -1.36 32.17; -0.86 0.87 31.48; -9.38 -0.23 31.19; -7.16 -2.82 30.77; -5.45 -1.74 30.48; -3.60 1.26 29.79; -8.24 -1.29 29.56; -6.40 -3.48 28.88; -4.67 2.80 28.58; -2.46 0.21 28.16; -5.87 -0.91 27.85; -4.04 1.33 27.17; -8.66 -1.36 26.94; -1.70 0.89 26.26; -5.12 -0.24 25.95; -2.90 2.36 25.53; -6.34 -1.69 25.18; -4.46 1.25 24.56; -3.97 3.89 24.31; -2.12 1.65 23.66; -5.55 -2.42 23.33; -3.34 0.21 22.90; -6.79 -1.07 22.44; -4.91 1.32 21.95; -4.43 3.83 21.71; -2.54 0.98 21.00; -5.98 -0.33 20.56; -3.82 2.40 20.37; -7.44 -1.56 19.61; -5.37 -3.91 19.43; -4.86 3.82 19.07; -2.49 1.46 17.33; -5.78 -2.94 17.58; -4.32 0.19 17.41; -6.45 -0.86 17.15; -4.79 -4.69 17.04; -1.43 -1.52 42.53; -4.26 -4.16 42.19; -2.66 -0.23 41.64; -5.40 2.44 41.36; -3.89 -1.54 40.87; -6.98 1.33 40.47; -1.50 -1.22 39.96; -4.66 -3.51 39.44; -2.98 -2.37 39.05; -5.84 0.23 38.68; -4.19 -0.94 38.29; -7.42 1.32 37.72; -1.85 -1.36 37.39; -5.10 0.91 36.76; -3.40 -0.23 36.43; -6.28 2.38 36.02; -4.60 -1.70 35.69; -7.85 1.28 35.05; -2.27 -1.27 34.79; -5.52 1.71 34.12; -3.82 -2.39 33.81; -6.71 0.21 33.40; -5.00 -0.89 33.09; -8.29 1.34 32.42; -2.68 -1.36 32.17; -5.98 0.87 31.48; -4.26 -0.23 31.19; -7.15 2.37 30.77; -5.43 3.46 30.48; -8.71 1.26 29.79; -3.12 -1.28 29.56; -6.39 1.71 28.87; -4.68 -2.40 28.58; -7.58 0.21 28.16; -5.85 4.30 27.86; -4.05 -3.86 27.18; -3.55 -1.36 26.93; -6.83 0.88 26.27; -5.11 4.96 25.95; -2.91 -2.84 25.54; -6.31 3.47 25.23; -4.46 -3.94 24.57; -3.99 -1.30 24.29; -7.21 1.65 23.68; -5.55 2.80 23.35; -8.38 0.18 22.91; -1.65 -0.92 22.60; -4.86 -3.90 21.98; -4.43 -1.37 21.65; -7.62 0.88 21.07; -0.87 -0.20 20.70; -3.81 -2.87 20.32; -2.13 -1.66 19.99; -5.05 1.13 19.34; -4.78 -1.49 18.97; -7.83 1.35 18.57; -6.58 2.88 18.16; -8.37 -0.46 17.93; -2.87 -1.36 17.13; -5.24 2.07 16.99; -3.40 -1.75 6.18; -1.35 -0.72 6.00; -1.35 -0.72 8.32; -3.40 -1.76 8.30; -3.41 -1.76 10.54; -1.36 -0.71 10.55; -1.35 -0.72 12.76; -3.39 -1.76 12.80; -3.32 -1.81 15.04; -1.33 -0.74 14.92; -2.37 1.36 6.18; -5.45 -2.79 6.00; -5.45 -2.79 8.32; -2.37 1.36 8.30; -2.37 1.37 10.54; -5.45 -2.79 10.60; -5.46 -2.79 12.87; -2.37 1.35 12.79; -2.39 1.39 15.05; -5.48 -2.78 15.21; -5.44 2.40 6.18; -3.39 3.44 6.00; -3.39 3.44 8.32; -5.44 2.40 8.30; -5.43 2.39 10.54; -3.39 3.43 10.56; -3.38 3.46 12.80; -5.44 2.41 12.74; -5.41 2.41 14.95; -8.54 -1.77 15.08; -9.54 0.32 6.18; -7.49 1.36 6.00; -7.49 1.36 8.32; -9.54 0.32 8.30; -9.54 0.33 10.53; -7.49 1.37 10.56; -7.49 1.34 12.80; -9.56 0.33 12.77; -9.55 0.28 15.00; -7.49 1.38 15.06; -6.47 -0.72 6.18; -4.42 0.32 6.00; -4.42 0.32 8.32; -6.47 -0.72 8.30; -6.47 -0.72 10.55; -4.41 0.32 10.59; -4.42 0.32 12.86; -6.46 -0.73 12.79; -6.57 -0.67 15.02; -4.39 0.23 15.17"}, "run_times": ["structure search with the learned potential PET-MAD and D3 (170 atoms): 402 s on 16 vCPUs (AMD EPYC).", "r²SCAN+rVV10 relaxation of the stack in our DFT code (170 atoms): 1,498 s on 32 vCPUs (AMD EPYC).", "r²SCAN+rVV10 gating of the stack with frozen ions in our DFT code, 2 runs (170 atoms): 945 to 1,007 s each on 32 vCPUs (AMD EPYC).", "r²SCAN+rVV10 dielectric response of the bulk crystal in our DFT code (12 atoms): 99 s on 16 vCPUs (AMD EPYC)."]}